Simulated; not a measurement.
{"material": "amorphous Si₅₅H₃₁N₁₄ at 1.885 g/cm³", "family": "covalent amorphous films", "design": {"base": "Si", "second": "N", "second_percent": 14, "third": "H", "third_percent": 31, "fourth": null, "fourth_percent": 0, "packing": 82}, "nominal_atomic_percent": {"H": 31.0, "N": 14.0, "Si": 55.0}, "method": "One cell of this glass, which learned potentials quenched from the melt and DFT then relaxed. One cell's values scatter about the glass's. Springs hindered gas molecules from forming while it was hot, and where there is Si they also hinder any O from bonding to C or H. The density is an input. So fast a quench leaves far more dangling bonds than a real film has, and the composition may really crystallise or unmix. VASP then calculated the cells in r²SCAN+rVV10 at one k-point, without spin. A cell counts as relaxed if no force is over 0.15 eV/Å. A learned potential proposes how the ions follow a strain or a field, and directions in which it slides are pinned. That can leave one cell's modulus a fifth too high. The moduli are Voigt's averages, an upper bound. Neighbours are counted within 0.4 Å of the sum of their covalent radii but not across four-membered rings, and their means are over the atoms other than hydrogen. The mean bond length averages each kind of bond's median, and leaves out bonds to hydrogen. The formation energy is from the elements' crystals and molecules, whose runs had their own cutoff and k-meshes, with no correction. The electrons' responses are plain r²SCAN's. The spectrum is of independent electrons on a finer mesh, with the empty bands raised by HSE06's shift. The index is at 633 nm, from ε∞ in a finite field, with that spectrum's dispersion. A defect's absorption can pull a cell's index below √ε∞.", "check_against_measurements": {"summary": "Against measurements on deposited films, at their measured densities, this method's mean error, and its root-mean-square error in a change, were: Young's modulus 15% high and 31% (9 cases, and 4 with no value); index 31% high and 76% (10 cases, and 7 with no value); dielectric constant κ 4% low and 23% (13 cases, and 1 with no value). Over amorphous materials of all sorts, they were 1% high and 2% for 50 bond lengths, and 1% high and 13% for 53 coordination numbers. The index did no better than predicting no change. No formation energy or thermal conductivity was compared.", "properties": {"Young's modulus": {"bar": "missed, with an error in a change of 31%, against a bar of 22% and 143% for predicting no change", "least_change_taken_as_resolved": "37%"}, "dielectric constant κ": {"bar": "missed, with an error in a change of 23%, against a bar of 15% and 40% for predicting no change", "least_change_taken_as_resolved": "27%"}, "mean bond length": {"bar": "missed, with an error in a change of 2.7% among films, against a bar of 2% and 22% for predicting no change", "least_change_taken_as_resolved": "4%"}, "mean coordination number": {"bar": "missed, with an error in a change of 13% (15% among films), against a bar of 10% and 69% for predicting no change", "least_change_taken_as_resolved": "17%"}}, "failed": {"refractive index": "an error in a change of 76%, against a bar of 3.5% and 18% for predicting no change"}}, "atoms_in_the_cell": {"H": 40, "N": 18, "Si": 71}, "density_g_per_cm3": 1.885, "youngs_modulus_gpa": 63.939, "mean_coordination": 3.775, "mean_bond_length_angstrom": 2.152, "formation_energy_ev_per_atom": -0.11, "pressure_gpa": -0.414, "bulk_modulus_gpa": 39.943, "shear_modulus_gpa": 25.924, "failures": [], "structure_from_the_learned_potential": {"cubic_cell_side_angstrom": 12.629, "positions_angstrom": {"H": [[9.176, 9.657, 12.572], [4.795, 2.945, 1.296], [3.178, 11.443, 0.151], [9.617, 5.495, 1.333], [11.524, 2.03, 9.28], [4.465, 6.273, 7.486], [3.406, 11.746, 3.079], [6.856, 5.181, 6.029], [0.509, 12.467, 2.838], [4.477, 2.567, 6.206], [6.402, 3.293, 12.385], [4.343, 2.702, 3.825], [9.499, 6.201, 2.837], [4.631, 12.585, 10.463], [10.787, 3.769, 7.816], [8.389, 7.038, 4.645], [8.923, 2.429, 2.42], [3.37, 4.656, 2.157], [7.863, 8.366, 1.062], [3.981, 9.363, 0.96], [2.049, 1.687, 3.028], [4.901, 9.356, 5.943], [6.892, 3.922, 3.576], [9.34, 11.64, 1.304], [9.632, 4.463, 5.851], [10.501, 4.19, 3.844], [7.216, 0.467, 8.595], [2.931, 1.524, 10.245], [2.907, 6.915, 2.835], [10.767, 3.052, 0.103], [4.375, 0.792, 0.055], [8.854, 1.705, 7.381], [5.04, 0.082, 6.081], [8.723, 5.211, 11.947], [10.874, 2.016, 6.446], [7.089, 4.535, 0.977], [4.338, 4.059, 8.756], [4.44, 1.139, 8.192], [2.797, 0.97, 6.396], [2.827, 6.514, 9.213]], "N": [[10.654, 0.545, 2.902], [9.046, 5.607, 2.159], [3.151, 7.414, 5.599], [0.637, 2.666, 7.456], [0.168, 1.37, 4.86], [2.182, 5.109, 7.131], [12.298, 4.459, 5.691], [7.762, 9.382, 9.454], [7.777, 8.324, 6.759], [4.373, 4.941, 5.255], [5.831, 7.258, 4.862], [2.144, 3.278, 5.119], [6.617, 4.896, 3.474], [4.179, 9.245, 3.509], [11.14, 2.729, 0.992], [12.289, 5.258, 0.839], [0.25, 3.574, 3.076], [11.998, 6.26, 3.496]], "Si": [[10.637, 9.82, 12.318], [1.571, 1.725, 10.818], [7.694, 9.806, 3.501], [1.886, 10.744, 12.548], [5.949, 5.539, 4.904], [4.69, 8.921, 10.707], [3.776, 3.947, 0.914], [11.89, 4.619, 4.028], [7.34, 5.53, 2.034], [4.239, 5.501, 11.849], [4.979, 9.722, 8.55], [10.164, 11.942, 9.067], [12.077, 0.134, 3.844], [6.278, 2.729, 11.015], [1.595, 8.157, 5.736], [1.87, 10.442, 5.66], [1.77, 3.119, 0.048], [10.713, 6.246, 9.869], [2.001, 7.464, 1.788], [10.915, 12.009, 11.34], [1.603, 5.996, 8.545], [1.26, 9.691, 1.944], [7.175, 11.879, 12.157], [9.171, 0.75, 12.256], [9.457, 9.697, 9.062], [10.846, 4.694, 6.664], [1.188, 3.925, 6.394], [10.832, 6.777, 7.629], [7.369, 8.035, 5.083], [8.829, 4.968, 10.48], [0.029, 4.953, 9.939], [12.455, 6.67, 1.847], [8.557, 2.482, 10.552], [6.879, 6.194, 9.679], [5.17, 4.511, 9.911], [2.866, 10.438, 3.55], [3.037, 10.94, 7.731], [0.66, 12.235, 11.183], [10.859, 9.171, 5.225], [10.008, 1.672, 1.734], [6.587, 7.622, 1.195], [11.62, 8.946, 1.673], [12.024, 12.096, 7.611], [2.384, 6.859, 12.211], [0.2, 2.752, 9.156], [1.198, 2.431, 3.965], [0.372, 7.726, 7.684], [5.075, 9.291, 1.982], [0.548, 9.083, 9.559], [3.869, 3.309, 5.081], [3.949, 0.323, 7.06], [9.506, 8.569, 7.029], [9.982, 9.706, 3.196], [12.416, 7.684, 4.387], [9.432, 11.895, 2.783], [5.348, 0.64, 11.573], [3.536, 5.917, 6.393], [12.277, 1.529, 6.538], [1.056, 11.284, 9.033], [7.285, 12.155, 3.762], [6.912, 8.322, 8.285], [12.552, 3.604, 1.395], [4.486, 8.331, 4.949], [11.035, 8.543, 10.438], [6.578, 10.411, 10.277], [5.887, 7.123, 11.629], [12.192, 11.05, 5.523], [6.53, 11.128, 1.774], [0.799, 5.188, 12.098], [8.591, 1.042, 8.683], [2.347, 8.912, 11.128]]}}, "structure_relaxed_by_dft": {"cubic_cell_side_angstrom": 12.629, "positions_angstrom": {"H": [[9.173, 9.758, 12.567], [4.754, 2.927, 1.392], [3.259, 11.473, 0.099], [9.602, 4.88, 1.933], [11.512, 2.009, 9.296], [4.425, 6.334, 7.546], [3.455, 11.764, 3.093], [6.969, 5.17, 5.831], [0.529, 12.457, 2.807], [4.384, 2.603, 6.403], [6.402, 3.227, 12.431], [4.418, 2.635, 3.994], [9.497, 6.312, 2.781], [4.612, 12.567, 10.456], [10.72, 3.771, 7.783], [8.389, 7.059, 4.588], [8.881, 2.405, 2.441], [3.276, 4.634, 2.222], [7.941, 8.459, 0.994], [4.066, 9.333, 0.937], [2.105, 1.691, 3.026], [4.829, 9.377, 5.953], [6.161, 3.971, 3.151], [9.357, 11.645, 1.258], [9.641, 4.566, 5.801], [10.5, 4.09, 3.846], [7.232, 0.422, 8.64], [2.98, 1.572, 10.186], [3.02, 6.929, 2.768], [10.705, 3.207, 0.151], [4.42, 0.833, 0.051], [8.83, 1.665, 7.354], [4.966, 0.082, 6.045], [8.739, 5.192, 11.98], [10.857, 2.027, 6.396], [7.123, 4.588, 0.918], [4.304, 4.016, 8.826], [4.455, 1.099, 8.198], [2.746, 0.961, 6.455], [2.797, 6.482, 9.278]], "N": [[10.676, 0.558, 2.848], [9.032, 5.692, 2.131], [3.138, 7.398, 5.568], [0.607, 2.668, 7.444], [0.174, 1.367, 4.834], [2.184, 5.109, 7.141], [12.289, 4.465, 5.687], [7.791, 9.31, 9.472], [7.794, 8.282, 6.779], [4.399, 4.925, 5.326], [5.829, 7.27, 4.894], [2.146, 3.282, 5.132], [6.346, 4.964, 3.28], [4.223, 9.256, 3.496], [11.075, 2.861, 1.037], [12.379, 5.254, 0.823], [0.277, 3.564, 3.067], [11.953, 6.216, 3.462]], "Si": [[10.648, 9.862, 12.335], [1.623, 1.749, 10.777], [7.682, 9.824, 3.586], [1.958, 10.777, 12.512], [5.929, 5.54, 4.833], [4.723, 8.911, 10.764], [3.746, 3.938, 0.989], [11.88, 4.584, 4.017], [7.332, 5.581, 1.992], [4.267, 5.494, 11.935], [4.999, 9.722, 8.563], [10.165, 11.931, 9.078], [12.094, 0.139, 3.806], [6.293, 2.719, 11.033], [1.56, 8.119, 5.679], [1.855, 10.413, 5.637], [1.788, 3.109, 0.031], [10.717, 6.252, 9.899], [2.024, 7.48, 1.808], [10.955, 12.041, 11.339], [1.591, 5.991, 8.554], [1.331, 9.716, 1.897], [7.201, 11.881, 12.121], [9.184, 0.788, 12.236], [9.468, 9.686, 9.074], [10.841, 4.728, 6.657], [1.178, 3.932, 6.396], [10.86, 6.796, 7.654], [7.375, 8.027, 5.107], [8.816, 4.982, 10.503], [0.018, 4.94, 9.936], [12.462, 6.658, 1.83], [8.578, 2.507, 10.531], [6.847, 6.174, 9.699], [5.139, 4.498, 9.967], [2.898, 10.452, 3.539], [3.023, 10.884, 7.717], [0.707, 12.265, 11.156], [10.838, 9.166, 5.217], [9.989, 1.719, 1.717], [6.69, 7.679, 1.169], [11.694, 8.94, 1.671], [12.013, 12.092, 7.589], [2.406, 6.87, 12.226], [0.183, 2.741, 9.152], [1.233, 2.431, 3.958], [0.386, 7.738, 7.681], [5.141, 9.277, 1.983], [0.552, 9.091, 9.557], [3.871, 3.296, 5.202], [3.915, 0.289, 7.078], [9.524, 8.564, 7.033], [9.969, 9.704, 3.19], [12.389, 7.699, 4.267], [9.485, 11.89, 2.736], [5.361, 0.627, 11.545], [3.546, 5.935, 6.421], [12.258, 1.533, 6.506], [1.047, 11.287, 9.014], [7.346, 12.163, 3.722], [6.905, 8.277, 8.3], [12.582, 3.6, 1.382], [4.479, 8.341, 4.948], [11.058, 8.547, 10.472], [6.589, 10.368, 10.282], [5.913, 7.1, 11.661], [12.18, 11.041, 5.485], [6.501, 11.197, 1.78], [0.852, 5.187, 12.055], [8.596, 1.035, 8.681], [2.369, 8.909, 11.124]]}}, "run_times": ["melt and quenches on learned NEPs in LAMMPS, and an anneal on PET-MAD-S 1.6, 6 runs (129 atoms): 6,874 to 8,551 s each on 4 vCPUs (AMD EPYC).", "r²SCAN+rVV10 relaxation in VASP, 6 runs (129 atoms): 589 to 2,781 s each on 16 vCPUs (AMD EPYC, Intel Xeon).", "r²SCAN response to a field in VASP, 4 runs (129 atoms): 1,698 to 3,435 s each on 16 vCPUs (AMD EPYC).", "r²SCAN+rVV10 force constants in VASP, 4 runs (129 atoms): 968 to 1,192 s each on 16 vCPUs (AMD EPYC).", "r²SCAN+rVV10 elastic constants in VASP, 6 runs (129 atoms): 919 to 3,830 s each on 16 vCPUs (AMD EPYC, Intel Xeon).", "HSE06 levels in VASP, 4 runs (129 atoms): 145 to 189 s each on 16 vCPUs (AMD EPYC).", "r²SCAN optical spectrum in VASP, 4 runs (129 atoms): 879 to 1,558 s each on 16 vCPUs (AMD EPYC, Intel Xeon)."]}